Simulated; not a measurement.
{"formula": "YNiAl2", "space_group": "Cmcm", "property": "relaxed structure and ground state", "method": {"name": "MS2", "program": "VASP 6.6.1", "in_general": "The crystal is relaxed with density functional theory in VASP, a plane-wave PAW code, using MS2, a meta-GGA functional, with spin. DFT starts from a learned potential's guess (PET-MAD or PET-OMat) where that lies near the starting structure, and from the starting structure too where the guess goes far. A few collinear magnetic orders are tried wherever a moment survives, and the relaxation keeps the starting symmetry unless such an order lowers it. All this is at 0 K, for perfectly ordered crystals, without zero-point energy, spin–orbit coupling, a Hubbard U or long-range dispersion forces. VASP gives the energies, forces and stresses, and our own optimiser moves the atoms and the cell, with the stress corrected for the finite cutoff. In our tests, runs on one structure settled in states up to 0.17 eV per atom apart, and volumes were up to 8% too small."}, "values": {"volume_Å3_per_atom": 17.51, "density_g_per_cm3": 4.78, "formation_energy_eV_per_atom": -0.632, "band_gap_eV": 0.0, "magnetic_order": "none"}, "structure": {"cell": {"a": 4.014, "b": 10.222, "c": 6.829}, "sites": [["Y", "4c", 0, 0.0609, 0.25], ["Ni", "4c", 0, 0.7837, 0.25], ["Al", "8f", 0, 0.3422, 0.0549]], "relaxed_in": "MS2", "starting_structure": "a calculated one from the Materials Project", "before_relaxation": {"space_group": "Cmcm", "cell": {"a": 4.018, "b": 10.292, "c": 6.85}, "sites": [["Y", "4c", 0, 0.0592, 0.25], ["Ni", "4c", 0, 0.7838, 0.25], ["Al", "8f", 0, 0.3381, 0.0557]]}}, "notes_on_the_results": {"notes": ["Relaxed YNiAl₂: space group Cmcm, 8 atoms in the primitive cell, 17.51 Å³ per atom, 4.78 g/cm³", "Neighbours: Y has 3 Ni (1 at 2.83 and 2 at 3.04 Å), 10 Al (4 at 3.06, 2 at 3.17 and 4 at 3.29 Å) and 2 Y at 3.63 Å. Ni has 6 Al (2 at 2.45 and 4 at 2.48 Å) and 3 Y (1 at 2.83 and 2 at 3.04 Å). Al has 3 Ni (1 at 2.45 and 2 at 2.48 Å), 3 Al (1 at 2.67 and 2 at 2.85 Å) and 5 Y (2 at 3.06, 1 at 3.17 and 2 at 3.29 Å).", "Formation energy: −0.632 eV per atom, from hcp Y (space group P6_3/mmc, ferromagnetic in MS2, unlike the real metal), ferromagnetic fcc Ni (space group Fm-3m) and fcc Al (space group Fm-3m).", "Magnetism: no moments. No lower state came from starting with parallel or opposed spins.", "Band gap (MS2): none, so it is a metal. The density of states at the Fermi level, averaged over about 0.1 eV, is 0.39 per eV per atom."]}, "run_times": {"this_calculation": ["VASP, MS2 single point, 8 runs (8 atoms): from 3.2 min (162 k-points, light settings) to 9.8 min (162 k-points, spin-polarised, light settings) on 4 vCPUs, summing to 55 min.", "VASP, MS2 single point, 4 runs (16 atoms, 96 k-points, spin-polarised, light settings): 8.8 to 25 min each on 16 vCPUs, summing to 66 min.", "The learned potential PET-OMat, finite-difference Hessian to precondition DFT's relaxation, 2 runs (8 atoms): 7 to 10 s each on 4 vCPUs.", "VASP, MS2 relaxation, 2 runs (8 atoms, 4 steps): 6.0 min (144 k-points) and 9.3 min (320 k-points) on 16 vCPUs (Intel Xeon).", "VASP, MS2 single point with band energies (8 atoms, 320 k-points, bands at 160 k-points): 8.5 min on 16 vCPUs (AMD EPYC).", "Together these used 28 vCPU-hours."]}}